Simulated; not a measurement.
{"formula": "WRh2Pt4", "space_group": "C2/m", "property": "Bader charges", "method": {"name": "r²SCAN, with Bader's analysis of the density", "program": "our DFT code", "known_error": "In our tests on over 100 crystals, our DFT code's and VASP's mean charges of an element differed by 0.01 e in the median, and by about 0.3 e at most, in perchlorates, where our DFT code's match a calculation with all the electrons."}, "notes": ["Sites are numbered by element in the order of the structure's list, and are given only where an element's atoms differ by 0.05 e or more.", "A Bader charge is not an oxidation state: in a salt it's usually smaller, and in an alloy it also counts how the atoms share the space.", "Our own script averages the atoms' charges, and gives any maximum of the density on a bond between two like atoms of a non-metal or metalloid to those atoms.", "Electrons between the atoms, as in an electride, count as an atom's unless the density has a maximum there.", "The values leave out spin–orbit coupling."], "values": {"mean_charges_e": {"W": 1.33, "Rh": -0.08, "Pt": -0.29}, "charges_of_unlike_sites_e": {"Pt1": -0.23, "Pt2": -0.35}, "mean_basin_volumes_Å3": {"W": 12.6, "Rh": 13.8, "Pt": 15.9}}, "structure": {"cell": {"a": 8.72, "b": 3.875, "c": 6.212, "beta": 98.67}, "sites": [["W", "2a", 0, 0, 0], ["Rh", "4i", 0.2883, 0, 0.8711], ["Pt", "4i", 0.1479, 0, 0.4186], ["Pt", "4i", 0.434, 0, 0.281]], "relaxed_in": "r²SCAN", "starting_structure": "a calculated one from the Alexandria database"}, "ground_state": {"method": "r²SCAN", "program": "our DFT code", "energy_above_hull_meV_per_atom": 25, "magnetic_order": "none"}, "run_times": {"this_property": ["Our DFT code, r²SCAN single point with Bader charges (7 atoms, 864 k-points): 13 s on 16 vCPUs (AMD EPYC)."]}}